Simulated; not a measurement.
{"series": "Ta adatoms on Rh(111), under strain", "what_changes": "the biaxial strain", "about": "These values are gathered from the members' own records, and the series may have further members that aren't given here. A pair of members is compared in the methods that have both. The methods disagree on it if two put it in opposite orders, each by more than any stated margin, and it's otherwise too close to tell if one is within that margin. Signs are counted likewise. A percentage is null where the mean size is within the margin. Agreement between methods doesn't show that they're right.", "quantities": [{"quantity": "barrier for hopping, in the easiest direction, in eV", "methods_and_checks": [{"for": ["3% of biaxial compression", "1.5% of biaxial compression", "1.5% of biaxial tension", "3% of biaxial tension"], "about": "Plane-wave PAW in the DFT code. Sites and paths were searched on a learned potential that was corrected to each member's first method, and were converged in every semilocal one, while any hybrid's values are single points. A barrier for hopping is the highest saddle on the lowest route that was found from the adatom's lowest site to a copy of it, less that site's energy. On flat faces, mostly of metals, r²SCAN+rVV10's barriers have a median error of 26% against 87 measurements, which misses our mark of 20%. No strained, capped, alloyed or partly covered metal was among them."}, {"for": ["no strain"], "about": "Plane-wave PAW in the DFT code. Sites and paths were searched on a learned potential that was corrected to each member's first method, and were converged in every semilocal one, while any hybrid's values are single points. A barrier for hopping is the highest saddle on the lowest route that was found from the adatom's lowest site to a copy of it, less that site's energy. On flat faces, mostly of metals, r²SCAN+rVV10's barriers have a median error of 26% against 87 measurements, which misses our mark of 20%."}], "members": [{"member": "3% of biaxial compression", "note": "Its own record lists a doubt.", "PBEsol": 0.34, "r²SCAN+rVV10": 0.329, "RPBE": 0.319}, {"member": "1.5% of biaxial compression", "note": "Its own record lists a doubt.", "PBEsol": 0.393, "r²SCAN+rVV10": 0.39, "RPBE": 0.368}, {"member": "no strain", "note": "Its own record lists a doubt.", "PBEsol": 0.415, "r²SCAN+rVV10": 0.417, "RPBE": 0.385}, {"member": "1.5% of biaxial tension", "note": "Its own record lists a doubt.", "PBEsol": 0.417, "r²SCAN+rVV10": 0.423, "RPBE": 0.385}, {"member": "3% of biaxial tension", "note": "Its own record lists a doubt.", "PBEsol": 0.409, "r²SCAN+rVV10": 0.417, "RPBE": 0.376}], "agreement": {"margin": 0.02, "all methods": {"on_each_member's_sign": {"agree": 5, "disagree": 0}, "on_each_pair's_order": {"agree": 4, "disagree": 0, "too_close_to_tell": 6}}, "r²SCAN+rVV10 against PBEsol": {"on_each_member's_sign": {"agree": 5, "disagree": 0}, "on_each_pair's_order": {"agree": 6, "disagree": 0, "too_close_to_tell": 4}, "mean_difference": 0.0004, "mean_absolute_difference_as_percent_of_the_mean_size": 1.5, "mean_absolute_difference_in_changes_between_members_as_percent_of_their_mean_size": 26.7}, "RPBE against PBEsol": {"on_each_member's_sign": {"agree": 5, "disagree": 0}, "on_each_pair's_order": {"agree": 4, "disagree": 0, "too_close_to_tell": 6}, "mean_difference": -0.0282, "mean_absolute_difference_as_percent_of_the_mean_size": 7.1, "mean_absolute_difference_in_changes_between_members_as_percent_of_their_mean_size": 17.6}}}, {"quantity": "adsorption energy, in eV", "methods_and_checks": ["Plane-wave PAW in the DFT code. Sites and paths were searched on a learned potential that was corrected to each member's first method, and were converged in every semilocal one, while any hybrid's values are single points. An adsorption energy is from the clean slab and the free atom, and is negative where the atom binds. Against 26 measured adsorption energies of metal atoms, nearly all on metals, r²SCAN+rVV10's median error is 26% (0.53 eV; always guessing the measured median gives 15%), and it binds too strongly in 21. That misses our mark of 10%."], "members": [{"member": "3% of biaxial compression", "note": "Its own record lists a doubt.", "PBEsol": -8.39, "r²SCAN+rVV10": -7.833, "RPBE": -7.042}, {"member": "1.5% of biaxial compression", "note": "Its own record lists a doubt.", "PBEsol": -8.545, "r²SCAN+rVV10": -7.955, "RPBE": -7.149}, {"member": "no strain", "note": "Its own record lists a doubt.", "PBEsol": -8.699, "r²SCAN+rVV10": -8.084, "RPBE": -7.262}, {"member": "1.5% of biaxial tension", "note": "Its own record lists a doubt.", "PBEsol": -8.854, "r²SCAN+rVV10": -8.218, "RPBE": -7.387}, {"member": "3% of biaxial tension", "note": "Its own record lists a doubt.", "PBEsol": -9.017, "r²SCAN+rVV10": -8.338, "RPBE": -7.522}], "agreement": {"margin": 0.02, "all methods": {"on_each_member's_sign": {"agree": 5, "disagree": 0}, "on_each_pair's_order": {"agree": 10, "disagree": 0}}, "r²SCAN+rVV10 against PBEsol": {"on_each_member's_sign": {"agree": 5, "disagree": 0}, "on_each_pair's_order": {"agree": 10, "disagree": 0}, "mean_difference": 0.615, "mean_absolute_difference_as_percent_of_the_mean_size": 7.1, "mean_absolute_difference_in_changes_between_members_as_percent_of_their_mean_size": 18.6}, "RPBE against PBEsol": {"on_each_member's_sign": {"agree": 5, "disagree": 0}, "on_each_pair's_order": {"agree": 10, "disagree": 0}, "mean_difference": 1.43, "mean_absolute_difference_as_percent_of_the_mean_size": 16.4, "mean_absolute_difference_in_changes_between_members_as_percent_of_their_mean_size": 23.4}}}]}